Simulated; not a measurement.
{"material": "amorphous Sn₇₈Ge₂₂ oxide", "nominal_atomic_percent": {"Ge": 7.33, "O": 66.67, "Sn": 26.0}, "how_its_cells_were_made": "The learned potential PET-MAD-S 1.6 cooled 6 melts of about 100 atoms (starting temperature 3200 to 3600 K) at 71 to 80 K/ps, with its pressure corrected to DFT's, to 45% of their starting temperature, and then to 300 K in a few ps. VASP, in r²SCAN+rVV10 without spin, then relaxed each glass's atoms and volume at 0 K. Springs kept the hot anions from pairing. So fast a quench leaves more disorder than a real glass has, and the composition may really crystallise or unmix.", "cells": 6, "density": {"method": "The volume that VASP's r²SCAN+rVV10 gave after the learned potential's quench.", "known_error": "It was 4% from the measured density (root mean square) in 45 oxide glasses and dense films.", "g_per_cm3": 6.16}, "thermal_conductivity": {"method": "Calculated by the harmonic theory of Allen and Feldman, in r²SCAN+rVV10 without spin, by our plane-wave PAW DFT code. That relaxed each cell's atoms again at its volume, to 0.003 eV/Å, and found its force constants by perturbation theory, at 500 eV and Γ. They were interpolated to 4×4×4 wavevectors, with the long-ranged forces of the Born charges. A mode's diffusivity sums its couplings to the others by the heat flux, and we gave that sum's delta function a Gaussian's standard deviation of 1.1 to 1.2 meV, which is four spacings of the lower half of the modes. The modes have Bose–Einstein statistics, and the structure is frozen at every temperature. Anharmonicity, the long free paths of sound waves, any electrons' heat and a film's interfaces are left out.", "known_error": "It usually reads low, and it failed its check on films. For about 55 bulk oxide glasses at room temperature, it gave a median 0.8 of the measured value, and 0.65 to 1.1 for eight in ten. About a quarter of those were measured as diffusivities, which we multiplied by our own heat capacities. For 19 oxide and nitride films the median was 0.8 too, but that range was 0.5 to 1.6, and it predicted the changes between one laboratory's films no better than assuming none. In–Zn and In–Ga–Zn oxides read 0.45 to 0.75, and no oxide of Hf or Zr could be checked. Other temperatures are nearly unchecked, and the cold values can be much lower still, as Si₃N₄'s was at 100 K.", "numerical_tests": "In tests on three to fourteen oxide cells each, other k-points, a higher cutoff or HSE06 moved the value at 300 K by under 2%. Twice the atoms moved Al₂O₃'s by 2%, and SiO₂'s by −1 ± 8%. VASP's force constants, with our own sum, agreed within 3% in two cells.", "cautions": ["Some of these results are doubtful; see the notes after them."], "at_300_k_w_per_m_k": 0.756, "its_standard_error_over_the_cells": 0.02, "by_cell_at_300_k_w_per_m_k": {"1": 0.753, "2": 0.756, "3": 0.666, "4": 0.852, "5": 0.752, "6": 0.757}, "thermal_diffusivity_at_300_k_mm2_per_s": 0.311, "by_temperature_w_per_m_k": {"100 K": 0.409, "150 K": 0.545, "200 K": 0.64, "250 K": 0.708, "300 K": 0.756, "400 K": 0.816, "500 K": 0.849, "600 K": 0.869}, "notes_on_the_results": {"cautions": ["In cells 1 and 6, some interpolated modes away from Γ are imaginary, and are left out."]}}, "minimum_thermal_conductivity": {"method": "Cahill and Pohl's formula, for comparison, with the speeds of sound from Voigt's averages of VASP's r²SCAN+rVV10 elastic constants. For those a learned potential proposed how the ions follow a strain.", "known_error": "For about 75 oxides and nitrides, the value at 300 K was a median 1.0 times the measured one, and 0.7 to 1.6 for eight in ten. Such cells' Young's moduli average about a fifth under the measured ones, so the speeds are probably a tenth low.", "longitudinal_and_transverse_speeds_km_per_s": [4.91, 2.57], "at_300_k_w_per_m_k": 0.93, "at_high_temperature_w_per_m_k": 1.0}, "thermodynamics": {"method": "Our harmonic sums over the same r²SCAN+rVV10 modes of our DFT code, at constant volume.", "known_error": "They weren't checked against measurements. They leave out anharmonicity, expansion, the glass transition and the configurational entropy.", "heat_capacity_j_per_g_k": {"100 K": 0.162, "150 K": 0.243, "200 K": 0.308, "250 K": 0.357, "300 K": 0.394, "400 K": 0.442, "500 K": 0.47, "600 K": 0.487}, "vibrational_entropy_at_300_k_j_per_k_and_mole_of_atoms": 19.3, "zero_point_energy_mev_per_atom": 71.2}, "vibrations": {"method": "Our sums over the same harmonic r²SCAN+rVV10 modes and Allen–Feldman diffusivities of our DFT code, with the cells pooled. A participation ratio is 1 where all atoms share a mode's energy equally.", "known_error": "They weren't checked against measurements. In four cells of various glasses, VASP's wavenumbers agreed within about 5 cm⁻¹ (root mean square). So small a cell describes the lowest band poorly, and overstates a localised mode's participation ratio.", "columns": ["per cent of the modes", "their mean diffusivity in mm²/s", "per cent of the conductivity at 300 K", "their mean participation ratio at Γ", "per cent of the infrared intensity at Γ, by the Born charges of every cell"], "by_wavenumber_per_cm": {"0 to 50": [1.7, 0.892, 6.5, 0.16, 0.3], "50 to 100": [6.7, 0.526, 15.1, 0.26, 1.1], "100 to 150": [9.2, 0.432, 16.7, 0.31, 2.0], "150 to 200": [9.4, 0.372, 14.3, 0.37, 3.9], "200 to 250": [9.4, 0.31, 11.5, 0.4, 6.3], "250 to 300": [8.2, 0.255, 7.9, 0.39, 7.1], "300 to 350": [6.6, 0.22, 5.2, 0.34, 8.3], "350 to 400": [5.1, 0.184, 3.1, 0.28, 7.3], "400 to 450": [5.5, 0.188, 3.2, 0.25, 8.8], "450 to 500": [6.3, 0.228, 4.1, 0.28, 10.8], "500 to 550": [6.4, 0.236, 3.9, 0.26, 10.4], "550 to 600": [4.8, 0.233, 2.7, 0.23, 7.6], "600 to 650": [4.4, 0.21, 2.0, 0.19, 7.7], "650 to 700": [4.8, 0.19, 1.8, 0.17, 5.8], "700 to 750": [4.3, 0.164, 1.2, 0.16, 5.0], "750 to 800": [3.4, 0.099, 0.5, 0.09, 2.5], "800 to 850": [2.1, 0.066, 0.2, 0.06, 2.6], "850 to 900": [1.3, 0.042, 0.1, 0.04, 1.7], "900 to 950": [0.4, 0.032, 0.0, 0.02, 0.7], "950 to 1000": [0.1, 0.006, 0.0, 0.01, 0.2]}}, "dielectric_response": {"method": "Perturbation theory in r²SCAN+rVV10 by our DFT code, on a shifted 2×2×2 mesh, with the ions' part from the harmonic modes at Γ. One soft mode can dominate that part in a cell, so these are medians over every cell.", "known_error": "These weren't themselves checked against measurements. In 356 oxide cells both constants were a median 2% above those of a method in VASP, whose static constant erred by about 25% against measured oxides. That one was 1.6 to 1.8 times too high for five of nine films with much La or Zr, and only 0.4 to 0.6 of the four highest measured constants, those of Nb₂O₅, SrTa₂O₆, LaLuO₃ and a bismuth borate.", "electronic_dielectric_constant": 4.15, "static_dielectric_constant": 15.4, "mean_born_charges_e": {"Ge": 3.68, "O": -2.02, "Sn": 4.14}}, "run_times": ["r²SCAN+rVV10 relaxation, perturbation theory with a field and Allen–Feldman sums in our DFT code, 6 runs (99 to 102 atoms): 572 to 723 s each on 16 vCPUs (AMD EPYC)."]}